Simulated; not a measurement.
{"formula": "LiLaPdSn", "space_group": "F-43m", "property": "effective masses", "method": {"name": "r²SCAN without spin–orbit coupling or phonons, as the bare bands' conductivity masses, averaged over each edge's carriers at 300 K", "program": "The DFT code and BoltzTraP2 26.3.1", "known_error": "In our tests against HSE06 with spin–orbit coupling, r²SCAN's mean masses were 8% off for the electrons of 12 semiconductors and 13% off for the holes of nine, which were mostly too light."}, "notes": ["The distance to the next band is the least at one k-point, among the states within 0.1 eV of the edge.", "Coordinates of k are in the reciprocal axes of the conventional cell.", "The remaining notes are on the crystal's structure and ground state.", "In an intermetallic compound, boride, carbide or silicide of a transition metal, the gap in r²SCAN can be too wide as well as too narrow."], "structure": {"cell": {"a": 6.961}, "sites": [["Li", "4a", 0, 0, 0], ["La", "4c", 0.25, 0.25, 0.25], ["Pd", "4b", 0.5, 0.5, 0.5], ["Sn", "4d", 0.75, 0.75, 0.75]], "relaxed_in": "r²SCAN", "starting_structure": "a calculated one from the Open Quantum Materials Database"}, "values": {"electron_mass_mₑ": 0.48, "electron_density_of_states_mass_mₑ": 2.6, "effective_density_of_conduction_states_at_300_K_per_cm3": 1e+20, "conduction_bottom_at": "near k = (0.61, 0, 0)", "distance_to_the_next_conduction_band_eV": 1.56, "hole_mass_mₑ": 0.25, "hole_density_of_states_mass_mₑ": 1.4, "effective_density_of_valence_states_at_300_K_per_cm3": 4.3e+19, "valence_top_at": "near k = (0.18, 0.18, 0)", "distance_to_the_next_valence_band_eV": 0.02}, "ground_state": {"method": "r²SCAN", "program": "dft", "energy_above_hull_meV_per_atom": 0, "magnetic_order": "none"}, "run_times": {"this_property": ["r²SCAN single point with band energies, 7 runs (4 atoms, 7×7×7 k-mesh): from 4 s (bands at 35 k-points) to 16 s (bands at 320 k-points) on 4 vCPUs (AMD EPYC), summing to 59 s.", "BoltzTraP2, band interpolation and Boltzmann transport (4 atoms, 4 bands, 603 irreducible k-points): 38 s on 4 vCPUs (AMD EPYC).", "Together these used 6.5 vCPU-minutes."]}}